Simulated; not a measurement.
{"formula": "Na5UO5", "space_group": "C2/m", "property": "electric field gradients and quadrupole couplings", "method": {"name": "r²SCAN+U (U = 1 eV on uranium)", "program": "dft", "known_error": "In our tests on 74 crystals, none a known magnet or with a U, 83 quadrupole couplings lay typically 10% from the measured ones, but small ones can be far off, and in four salts with nearly degenerate d orbitals Fe's Mössbauer splittings were mostly 1.6 to 3 times too large."}, "notes": ["The gradients are for atoms at rest. Vzz is the tensor's principal value of largest size. A coupling is the size of eQVzz/h, for the isotope's tabulated quadrupole moment Q (Stone, IAEA, INDC(NDS)-0833, 2021). A site's number counts its element's sites in the structure's order.", "Spin–orbit coupling is left out, which can move the gradients at and beside U. In our tests it moved some heavy elements' by next to nothing, and Bi's in Bi₂Se₃ by over half.", "The gradients are those of the magnetic state, whose order, uneven filling of the orbitals or slight distortion can give a site a gradient or an asymmetry that the structure's symmetry forbids. Where it makes a site's atoms differ, the largest is given. An NQR line leaves out the hyperfine field of that order, which would split it.", "The remaining notes are on the crystal's structure and ground state.", "The ground state's moments on uranium are the spins alone, without the orbital moments that spin–orbit coupling brings. The real moments on uranium, and their order, may be quite different, or they may vanish.", "In our tests on UO₂, CeO₂ and CeF₃, the gap in r²SCAN+U was about 1 to 3 eV too narrow (against the measured gaps in Chen and Kaltsoyannis, J. Phys. Chem. C 126, 11426, 2022; Lukens et al., Chemical Science, 2023; and Itoh et al., Journal of Luminescence, 2009).", "With spin–orbit coupling a gap in r²SCAN+U is usually too narrow, so it needn't be nearer the real one than the gap without.", "r²SCAN+U can choose the wrong magnetic order, or give one to a crystal that really has none."], "caution": "Some of these results are doubtful; see the notes after them.", "values": {"sites": {"Na1": {"Vzz_1e21_V_per_m2": 3.86, "asymmetry": 0.5, "Vzz_axis": "along b", "isotope": "23Na", "quadrupole_coupling_size_MHz": 9.71, "highest_NQR_line_MHz": 5.05}, "Na2": {"Vzz_1e21_V_per_m2": 1.18, "asymmetry": 0.96, "Vzz_axis": "towards a neighbouring O", "isotope": "23Na", "quadrupole_coupling_size_MHz": 2.97, "highest_NQR_line_MHz": 1.7}, "Na3": {"Vzz_1e21_V_per_m2": 1.57, "asymmetry": 0.4, "Vzz_axis": "at 26° to its shortest bond (to O)", "isotope": "23Na", "quadrupole_coupling_size_MHz": 3.94, "highest_NQR_line_MHz": 2.02}, "U": {"Vzz_1e21_V_per_m2": null}, "O1": {"Vzz_1e21_V_per_m2": -0.34, "asymmetry": 0.76, "isotope": "17O", "quadrupole_coupling_size_MHz": 0.213, "highest_NQR_line_MHz": 0.059}, "O2": {"Vzz_1e21_V_per_m2": 0.96, "asymmetry": 0.98, "isotope": "17O", "quadrupole_coupling_size_MHz": 0.594, "highest_NQR_line_MHz": 0.158}, "O3": {"Vzz_1e21_V_per_m2": -0.49, "asymmetry": 0.91, "isotope": "17O", "quadrupole_coupling_size_MHz": 0.302, "highest_NQR_line_MHz": 0.081}}}, "structure": {"cell": {"a": 10.987, "b": 4.58, "c": 6.575, "beta": 108.68}, "sites": [["Na", "2a", 0, 0, 0], ["Na", "4i", 0.298, 0, 0.167], ["Na", "4i", 0.3189, 0, 0.6436], ["U", "2c", 0, 0, 0.5], ["O", "2d", 0, 0.5, 0.5], ["O", "4i", 0.1386, 0, 0.3371], ["O", "4i", 0.1499, 0, 0.8045]], "relaxed_in": "r²SCAN+U (U = 1 eV on uranium)", "starting_structure": "a calculated one from the Alexandria database"}, "ground_state": {"method": "r²SCAN+U", "program": "dft", "energy_above_hull_meV_per_atom": 0, "magnetic_order": "antiferromagnetic"}, "notes_on_the_results": {"notes": ["In 10²¹ V/m², Vzz comes out as +20.4 (asymmetry 0.33) at U. That isn't given as a value, since the f shell may be partly filled, and this calculation can't be relied on for which of its orbitals are filled.", "Where the asymmetry is near 1, Vzz's sign and axis say little.", "The remaining notes are on the crystal's structure and ground state.", "The electrons with a U may settle in several states, and this is the lowest that a search found in this cell."]}, "run_times": {"this_property": ["r²SCAN+U single point with electric field gradients (22 atoms, 144 k-points, spin-polarised): 34 s on 16 vCPUs (AMD EPYC)."]}}